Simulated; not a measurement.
{"formula": "LiAgO2", "space_group": "P4_2/mmc", "property": "refractive index and optical absorption", "method": {"name": "r²SCAN by independent particles, moved to HSE06's gap, without excitons, local fields, phonons or spin–orbit coupling", "program": "dft", "known_error": "In our tests on 54 crystals with direct gaps over 1.2 eV, it missed the refractive index measured below the gap by 3% on average, while Abbe numbers were about a quarter too high, and absorption near the edge was often only half the measured."}, "notes": ["The onsets share the error of HSE06's gap. In our one test on a compound with trivalent Cu, Ag or Au, the mixed-valent AgO, HSE06's gap was a few tenths of an eV narrower than the measured one, though it often overstates other metals' gaps between d levels.", "The remaining notes are on the crystal's structure and ground state.", "In our tests on oxides and fluorides of Cu or Ag that is beyond divalent, the gap in r²SCAN was typically 45 to 65% narrower than HSE06's, which may itself be too wide."], "caution": "Some of these results are doubtful; see the notes after them.", "values": {"refractive_index_at_long_wavelengths": 2.41, "electronic_permittivity": 5.83, "refractive_index_at_589_nm": 2.62, "refractive_index_at_589_nm_by_polarisation": {"across c": 2.58, "along c": 2.7}, "birefringence_at_long_wavelengths": 0.087, "birefringence_at_589_nm": 0.116, "abbe_number": null, "onset_of_direct_absorption_at_1_per_μm_eV": 3.11, "onset_above_band_gap_eV": 0.98, "onset_of_direct_absorption_at_10_per_μm_eV": 3.26, "direct_absorption_at_589_nm_per_μm": 0, "efficiency_of_an_ideal_solar_cell_0.5_μm_thick_by_direct_absorption_percent": 2.4}, "structure": {"cell": {"a": 3.073, "c": 9.768}, "sites": [["Li", "2e", 0, 0, 0.25], ["Ag", "2b", 0.5, 0.5, 0], ["O", "4i", 0, 0.5, 0.133]], "relaxed_in": "r²SCAN", "starting_structure": "a calculated one from the Open Quantum Materials Database"}, "ground_state": {"method": "r²SCAN", "program": "dft", "energy_above_hull_meV_per_atom": 0, "magnetic_order": "none"}, "notes_on_the_results": {"notes": ["Every transition is moved up by 1.36 eV, which makes the least direct gap 2.84 eV, as in HSE06. The band gap in HSE06 is 2.12 eV, and without phonons nothing is absorbed between the two.", "The transition across r²SCAN's least direct gap, at R, is forbidden or nearly so: its Kane energy 2|p|²/m is under 0.01 eV. The first transition at that point whose mean Kane energy is 1 eV or more lies 2.54 eV higher.", "The polarisations' onsets lie close together: their spread, from where one reaches 1 per μm to where all do, is 0.07 eV.", "Up to 10 eV, the mean ε₂, smoothed by 0.1 eV, has peaks of 13 at 4.4 eV and 6.3 at 8.3 eV.", "The mean index rises by 0.1953 from 656 to 486 nm, for an Abbe number of 8.3, which doesn't count, since with phonons the crystal would absorb some of that light across its indirect gap.", "Sunlight (AM1.5G) offers 12.0 mA/cm² above the band gap of 2.12 eV, of which a film 500 nm thick on a mirror, with no reflection at its front, absorbs 1.5 by direct transitions. With only the radiative loss of a perfect absorber with that gap, a film's efficiency would be 2.4%. With so indirect a gap a real film also absorbs with a phonon's help, as silicon does, and could be far more efficient.", "In hindsight, the test on AgO probably shows no error of HSE06's."]}, "run_times": {"this_property": ["HSE06 single point with band energies (8 atoms, 144 k-points, bands at 2 k-points): 7 s on 16 vCPUs (AMD EPYC).", "r²SCAN single point with independent-particle optics (8 atoms, 384 k-points, 192-point k-mesh for the optics, 56 bands, k·p interpolation between the k-points): 19 s on 4 vCPUs (AMD EPYC).", "r²SCAN single point with independent-particle optics (8 atoms, 384 k-points, 1 k-point for the optics, 11 empty bands): 6 s on 4 vCPUs (AMD EPYC).", "Together these used 3.5 vCPU-minutes."]}}